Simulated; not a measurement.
{"material": "TiGa₃ on SiGe(001)", "family": "metallic compounds on silicon and germanium", "design": {"semiconductor": "SiGe", "face": "(001)", "contact": "TiGa3"}, "name": "TiGa₃ on SiGe(001)", "semiconductor": "SiGe", "semiconductor_face": "(001)", "contact": "TiGa3", "contact_structure": "relaxed from COD 1533859", "contact_space_group": "I4/mmm", "spin": "none, so any magnetic order is left out", "terminating_element": null, "segregated_element": null, "method": "Periodic cells of alternating semiconductor and contact, each with two interfaces and its own orientation of the contact, which takes the strain. The learned potential PET-MAD chose each cell's endings and arrangement. Our DFT code then relaxed all but the semiconductor's middle in r²SCAN (PAW, 480 eV). A barrier joins r²SCAN's Fermi level to the bulk's HSE06 band edges through the electrostatic potential in that middle, with spin–orbit coupling in the valence edge. It and the interface energy are means of the cell's two interfaces. The interface energy is against the bulk semiconductor and the strained contact, whose strain energy is the learned potential's, at the chemical potentials given, which are in the middle of any range that is left free, and against the pure element for any added atoms. That with no reservoir has each cell at the potentials that favour it least, of those that the two crystals allow. A relaxation has settled once its forces are under 0.12 eV/Å and the next step promises under 0.03 eV, or once they are under 0.35 eV/Å and two steps have gained under 0.03 eV.", "check_against_measurements": {"summary": "This method failed its comparison with measurements on such contacts. Against published barriers of 12 compound contacts on Si and Ge, half of them sputtered nitrides and most with one reading, it was 0.30 eV off (root mean square). The difference between two contacts was 0.36 eV off, which is worse than the 0.26 eV of predicting none, and had the right sign in only 7 of 18 pairs that differ by 0.2 eV or more. Three of the nitrides, including the worst miss, had an amorphous layer at the interface, which the calculation lacks, but it fails without them too. SiGe and interface energies are unchecked. So these values are this method's, and aren't known to be a real contact's.", "properties": {}}, "notes": ["every interface is clean and at 0 K; the search lets the outer 3 to 4 Å of each crystal mix, which for a reactive metal can take up most or all of the contact, as that may be only 11 Å thick", "the search is short and can miss the lowest arrangement, and the barriers have no image lowering or band bending", "the k-mesh is shifted to leave out the zone's centre, so states at a band's very edge aren't sampled; a negative barrier means that the Fermi level lies in the band, and its size is rough", "VASP supplied the band edges' small steps from the k-mesh to the true extrema, and the spin–orbit shift", "SiGe is an ordered crystal, which stands for the alloy with equal parts"], "caution": "Some of these results are doubtful; see the notes after them.", "electron_barrier_eV": 0.5, "hole_barrier_eV": 0.53, "hse06_band_gap_eV": 1.03, "interface_energy_J_per_m2": 1.09, "interface_energy_with_no_reservoir_J_per_m2": 1.33, "values_are": "means over the cells", "cells_without_a_result": 0, "barrier_standard_error_eV": 0.13, "barrier_standard_error_is": "from these cells' scatter", "chemical_potentials_against_the_elements_eV": {"Si": 0.01, "Ge": 0.01, "Ti": -0.82, "Ga": -0.26}, "cells": [{"contact_face": "(001)", "contact_strains_percent": [4.2, 4.2], "area_angstrom2": 61.5, "formula": "Ga44Ge36Si36Ti15", "electron_barrier_eV": 0.26, "hole_barrier_eV": 0.77, "interface_energy_J_per_m2": 1.0, "k_mesh": [4, 4, 1], "largest_force_eV_per_angstrom": 0.141, "relaxation_settled": true, "thickest_mixed_layer_angstrom": 0.0, "contact_atoms": 59, "contact_atoms_over_3.6_angstrom_from_the_semiconductors": 40, "structure_from_the_learned_potential": {"lattice_angstrom": [[7.841, 0.0, 0.0], [0.0, 7.841, 0.0], [1.946, -0.0, 40.165]], "species": ["Ga", "Ga", "Ga", "Ga", "Ti", "Ti", "Ti", "Ti", "Ga", "Ga", "Ga", "Ga", "Ga", "Ga", "Ga", "Ga", "Ti", "Ge", "Ge", "Ge", "Ge", "Si", "Si", "Si", "Si", "Ge", "Ge", "Ge", "Ge", "Si", "Si", "Si", "Si", "Ge", "Ge", "Ge", "Ge", "Si", "Si", "Si", "Si", "Ge", "Ge", "Ge", "Ge", "Si", "Si", "Si", "Si", "Ge", "Ge", "Ge", "Ge", "Si", "Si", "Si", "Si", "Ge", "Ge", "Ge", "Ge", "Si", "Si", "Si", "Si", "Ge", "Ge", "Ge", "Ge", "Si", "Si", "Si", "Si", "Ge", "Ge", "Ge", "Ge", "Si", "Si", "Si", "Si", "Ge", "Ge", "Ge", "Ge", "Si", "Si", "Si", "Si", "Ti", "Ti", "Ga", "Ga", "Ga", "Ga", "Ga", "Ga", "Ga", "Ga", "Ti", "Ti", "Ti", "Ti", "Ga", "Ga", "Ga", "Ga", "Ga", "Ga", "Ga", "Ga", "Ga", "Ga", "Ga", "Ga", "Ti", "Ti", "Ti", "Ti", "Ga", "Ga", "Ga", "Ga", "Ga", "Ga", "Ga", "Ga", "Ga", "Ga", "Ga", "Ga"], "cartesian_positions_angstrom": [[1.97, 7.861, -17.327], [1.97, 3.919, -17.325], [5.898, 3.917, -17.326], [5.899, 7.861, -17.328], [7.855, 1.967, -17.159], [3.933, 5.887, -17.129], [7.852, 5.887, -17.113], [3.932, 1.965, -17.085], [3.934, 3.894, -15.328], [3.935, 0.041, -15.325], [7.854, 0.08, -15.32], [7.853, 3.855, -15.319], [1.812, 5.888, -15.102], [6.051, 5.888, -15.096], [5.862, 1.968, -15.008], [2.006, 1.97, -15.0], [3.927, 5.886, -13.536], [5.926, 0.022, -13.277], [1.926, 0.02, -13.279], [1.927, 3.917, -13.278], [5.924, 3.908, -13.278], [3.925, 0.023, -11.829], [3.925, 3.907, -11.827], [7.846, 3.94, -11.806], [7.847, 7.832, -11.805], [7.844, 1.966, -10.434], [7.843, 5.885, -10.411], [3.923, 5.885, -10.402], [3.922, 1.964, -10.406], [5.892, 5.887, -9.024], [5.896, 1.966, -9.027], [1.947, 1.964, -9.024], [1.95, 5.885, -9.024], [5.878, 3.926, -7.632], [1.964, 7.844, -7.63], [5.878, 7.845, -7.632], [1.964, 3.926, -7.63], [3.921, 3.921, -6.24], [3.921, 0.001, -6.24], [-0.001, 3.921, -6.243], [-0.001, 0.002, -6.243], [3.921, 5.881, -4.852], [3.921, 1.96, -4.852], [0.0, 5.881, -4.852], [0.0, 1.96, -4.852], [5.881, 1.96, -3.465], [5.881, 5.881, -3.465], [1.96, 1.96, -3.465], [1.96, 5.881, -3.465], [5.881, 3.921, -2.079], [5.881, 0.0, -2.079], [1.96, 3.921, -2.079], [1.96, 0.0, -2.079], [0.0, 0.0, -0.693], [0.0, 3.921, -0.693], [3.921, 0.0, -0.693], [3.921, 3.921, -0.693], [0.0, 1.96, 0.693], [0.0, 5.881, 0.693], [3.921, 1.96, 0.693], [3.921, 5.881, 0.693], [1.96, 5.881, 2.079], [1.96, 1.96, 2.079], [5.881, 5.881, 2.079], [5.881, 1.96, 2.079], [1.96, 0.0, 3.465], [1.96, 3.921, 3.465], [5.881, 0.0, 3.465], [5.881, 3.921, 3.465], [3.921, 3.921, 4.852], [3.921, 0.0, 4.852], [7.841, 3.921, 4.852], [7.841, 0.0, 4.852], [3.874, 5.88, 6.244], [3.874, 1.959, 6.245], [7.887, 5.88, 6.244], [7.887, 1.959, 6.244], [5.88, 1.958, 7.562], [5.88, 5.879, 7.562], [1.959, 1.955, 7.704], [1.959, 5.876, 7.704], [5.882, 7.837, 8.949], [5.882, 3.916, 8.949], [1.958, 7.834, 9.097], [1.958, 3.913, 9.097], [-0.008, 7.832, 10.575], [-0.008, 3.912, 10.575], [3.919, 7.837, 10.578], [3.919, 3.917, 10.578], [5.872, 5.873, 10.824], [5.872, 1.952, 10.824], [0.14, 5.876, 12.41], [0.14, 1.955, 12.41], [3.772, 1.958, 12.418], [3.773, 5.878, 12.418], [1.958, 7.836, 12.544], [1.958, 3.916, 12.544], [5.883, 7.835, 12.625], [5.883, 3.914, 12.625], [5.88, 1.953, 14.393], [5.88, 5.874, 14.392], [1.959, 1.953, 14.438], [1.959, 5.874, 14.438], [0.017, 7.836, 14.628], [0.017, 3.915, 14.628], [3.907, 7.837, 14.632], [3.908, 3.916, 14.632], [5.885, 3.924, 16.619], [5.885, 7.851, 16.62], [1.963, 3.929, 16.628], [1.963, 7.846, 16.628], [7.837, 5.883, 16.61], [7.835, 1.963, 16.611], [3.929, 5.884, 16.612], [3.932, 1.963, 16.613], [3.924, 7.849, 18.735], [3.924, 3.929, 18.735], [0.001, 7.85, 18.734], [0.001, 3.928, 18.734], [5.886, 5.891, 18.736], [5.886, 1.97, 18.754], [1.966, 5.891, 18.75], [1.965, 1.971, 18.74], [3.932, 5.891, 20.859], [3.929, 1.97, 20.859], [-0.004, 5.89, 20.859], [-0.001, 1.971, 20.858], [5.882, 7.839, 20.847], [5.881, 3.943, 20.847], [1.961, 7.852, 20.843], [1.961, 3.932, 20.844]]}, "structure_relaxed_in_r2scan": {"lattice_angstrom": [[7.841, 0.0, 0.0], [0.0, 7.841, 0.0], [1.955, 0.002, 40.22]], "species": ["Ga", "Ga", "Ga", "Ga", "Ti", "Ti", "Ti", "Ti", "Ga", "Ga", "Ga", "Ga", "Ga", "Ga", "Ga", "Ga", "Ti", "Ge", "Ge", "Ge", "Ge", "Si", "Si", "Si", "Si", "Ge", "Ge", "Ge", "Ge", "Si", "Si", "Si", "Si", "Ge", "Ge", "Ge", "Ge", "Si", "Si", "Si", "Si", "Ge", "Ge", "Ge", "Ge", "Si", "Si", "Si", "Si", "Ge", "Ge", "Ge", "Ge", "Si", "Si", "Si", "Si", "Ge", "Ge", "Ge", "Ge", "Si", "Si", "Si", "Si", "Ge", "Ge", "Ge", "Ge", "Si", "Si", "Si", "Si", "Ge", "Ge", "Ge", "Ge", "Si", "Si", "Si", "Si", "Ge", "Ge", "Ge", "Ge", "Si", "Si", "Si", "Si", "Ti", "Ti", "Ga", "Ga", "Ga", "Ga", "Ga", "Ga", "Ga", "Ga", "Ti", "Ti", "Ti", "Ti", "Ga", "Ga", "Ga", "Ga", "Ga", "Ga", "Ga", "Ga", "Ga", "Ga", "Ga", "Ga", "Ti", "Ti", "Ti", "Ti", "Ga", "Ga", "Ga", "Ga", "Ga", "Ga", "Ga", "Ga", "Ga", "Ga", "Ga", "Ga"], "cartesian_positions_angstrom": [[1.965, 7.847, -17.366], [1.965, 3.914, -17.367], [5.89, 3.914, -17.367], [5.89, 7.847, -17.367], [7.848, 1.96, -17.181], [3.928, 5.881, -17.128], [7.848, 5.88, -17.137], [3.927, 1.96, -17.107], [3.927, 3.893, -15.358], [3.927, 0.027, -15.358], [7.848, 0.075, -15.375], [7.848, 3.844, -15.375], [1.799, 5.88, -15.076], [6.056, 5.88, -15.075], [5.87, 1.96, -15.036], [1.985, 1.96, -15.036], [3.926, 5.88, -13.547], [5.924, 0.038, -13.302], [1.926, 0.039, -13.303], [1.927, 3.88, -13.303], [5.924, 3.879, -13.302], [3.925, 0.047, -11.848], [3.925, 3.87, -11.848], [7.846, 3.918, -11.827], [7.846, 7.839, -11.826], [7.845, 1.958, -10.426], [7.846, 5.878, -10.431], [3.925, 5.879, -10.444], [3.926, 1.959, -10.39], [5.891, 5.877, -9.044], [5.906, 1.956, -9.016], [1.945, 1.958, -9.016], [1.961, 5.879, -9.044], [5.885, 3.923, -7.636], [1.962, 7.832, -7.632], [5.885, 7.831, -7.637], [1.961, 3.925, -7.632], [3.926, 3.922, -6.244], [3.926, -0.003, -6.244], [0.0, 3.924, -6.237], [0.0, -0.005, -6.237], [3.921, 5.881, -4.852], [3.921, 1.96, -4.852], [0.0, 5.881, -4.852], [0.0, 1.96, -4.852], [5.881, 1.96, -3.465], [5.881, 5.881, -3.465], [1.96, 1.96, -3.465], [1.96, 5.881, -3.465], [5.881, 3.921, -2.079], [5.881, 0.0, -2.079], [1.96, 3.921, -2.079], [1.96, 0.0, -2.079], [0.0, 0.0, -0.693], [0.0, 3.921, -0.693], [3.921, 0.0, -0.693], [3.921, 3.921, -0.693], [0.0, 1.96, 0.693], [0.0, 5.881, 0.693], [3.921, 1.96, 0.693], [3.921, 5.881, 0.693], [1.96, 5.881, 2.079], [1.96, 1.96, 2.079], [5.881, 5.881, 2.079], [5.881, 1.96, 2.079], [1.96, 0.0, 3.465], [1.96, 3.921, 3.465], [5.881, 0.0, 3.465], [5.881, 3.921, 3.465], [3.921, 3.921, 4.852], [3.921, 0.0, 4.852], [7.841, 3.921, 4.852], [7.841, 0.0, 4.852], [3.863, 5.881, 6.243], [3.863, 1.96, 6.245], [7.898, 5.882, 6.244], [7.898, 1.961, 6.246], [5.881, 1.962, 7.56], [5.881, 5.882, 7.558], [1.96, 1.963, 7.703], [1.96, 5.884, 7.7], [5.881, 7.842, 8.941], [5.881, 3.923, 8.941], [1.96, 7.842, 9.119], [1.96, 3.925, 9.119], [0.001, 7.842, 10.594], [0.001, 3.919, 10.594], [3.921, 7.842, 10.594], [3.921, 3.92, 10.594], [5.881, 5.881, 10.792], [5.881, 1.96, 10.797], [0.13, 5.88, 12.386], [0.128, 1.96, 12.389], [3.793, 1.96, 12.39], [3.792, 5.88, 12.386], [1.961, 7.841, 12.555], [1.961, 3.92, 12.555], [5.882, 7.839, 12.61], [5.882, 3.922, 12.611], [5.882, 1.96, 14.368], [5.882, 5.881, 14.364], [1.961, 1.96, 14.417], [1.961, 5.88, 14.413], [0.022, 7.842, 14.617], [0.022, 3.92, 14.617], [3.9, 7.842, 14.618], [3.9, 3.919, 14.618], [5.882, 3.922, 16.631], [5.882, 7.844, 16.631], [1.961, 3.922, 16.632], [1.961, 7.844, 16.632], [7.834, 5.882, 16.621], [7.838, 1.961, 16.628], [3.932, 5.882, 16.621], [3.928, 1.961, 16.628], [3.929, 7.844, 18.743], [3.929, 3.922, 18.743], [-0.005, 7.843, 18.744], [-0.005, 3.922, 18.744], [5.883, 5.883, 18.736], [5.883, 1.962, 18.754], [1.962, 5.883, 18.722], [1.962, 1.962, 18.733], [3.907, 5.883, 20.841], [3.926, 1.962, 20.864], [0.018, 5.883, 20.84], [-0.002, 1.962, 20.864], [5.883, 7.818, 20.864], [5.883, 3.947, 20.864], [1.962, 7.841, 20.838], [1.963, 3.925, 20.838]]}}, {"contact_face": "(001)", "contact_strains_percent": [4.2, 4.2], "area_angstrom2": 76.9, "formula": "Ga55Ge45Si40Ti16", "electron_barrier_eV": 0.7, "hole_barrier_eV": 0.33, "interface_energy_J_per_m2": 1.12, "rough_electron_barriers_at_the_semiconductors_upper_and_lower_faces_from_the_field_in_its_middle_eV": [0.9, 0.5], "k_mesh": [4, 4, 1], "largest_force_eV_per_angstrom": 0.076, "relaxation_settled": true, "thickest_mixed_layer_angstrom": 0.0, "contact_atoms": 71, "contact_atoms_over_3.6_angstrom_from_the_semiconductors": 52, "structure_from_the_learned_potential": {"lattice_angstrom": [[3.921, 7.841, 0.0], [-7.841, 3.921, 0.0], [-0.509, -3.319, 39.319]], "species": ["Ga", "Ga", "Ga", "Ti", "Ga", "Ga", "Ti", "Ti", "Ti", "Ti", "Ga", "Ga", "Ga", "Ga", "Ga", "Ga", "Ga", "Ga", "Ga", "Ga", "Ti", "Ge", "Ge", "Ge", "Ge", "Ge", "Si", "Si", "Si", "Si", "Si", "Ge", "Ge", "Ge", "Ge", "Ge", "Si", "Si", "Si", "Si", "Si", "Ge", "Ge", "Ge", "Ge", "Ge", "Si", "Si", "Si", "Si", "Si", "Ge", "Ge", "Ge", "Ge", "Ge", "Si", "Si", "Si", "Si", "Si", "Ge", "Ge", "Ge", "Ge", "Ge", "Si", "Si", "Si", "Si", "Si", "Ge", "Ge", "Ge", "Ge", "Ge", "Si", "Si", "Si", "Si", "Si", "Ge", "Ge", "Ge", "Ge", "Ge", "Si", "Si", "Si", "Si", "Si", "Ge", "Ge", "Ge", "Ge", "Ge", "Si", "Si", "Si", "Si", "Si", "Ge", "Ge", "Ge", "Ge", "Ge", "Ga", "Ga", "Ga", "Ga", "Ga", "Ga", "Ga", "Ga", "Ga", "Ga", "Ti", "Ti", "Ti", "Ga", "Ga", "Ti", "Ti", "Ga", "Ga", "Ga", "Ga", "Ga", "Ga", "Ga", "Ga", "Ga", "Ga", "Ga", "Ga", "Ga", "Ti", "Ti", "Ti", "Ti", "Ti", "Ga", "Ga", "Ga", "Ga", "Ga", "Ga", "Ga", "Ga", "Ga", "Ga", "Ga", "Ga", "Ga", "Ga", "Ga"], "cartesian_positions_angstrom": [[-1.78, 1.088, -14.926], [1.367, 3.46, -14.899], [-0.954, 6.614, -14.832], [-0.592, 9.364, -14.851], [-3.336, 9.71, -14.768], [-4.081, 4.261, -14.731], [-3.739, 6.998, -14.785], [1.811, 6.191, -14.744], [-6.858, 4.627, -14.743], [-1.341, 3.83, -14.632], [-5.61, 2.918, -12.878], [0.546, 7.772, -12.744], [-2.064, 8.107, -12.718], [0.25, 5.094, -12.745], [-5.222, 5.972, -12.756], [-2.937, 2.506, -12.764], [-2.51, 5.514, -12.734], [-4.844, 8.536, -12.706], [3.202, 7.44, -12.709], [-0.207, 2.269, -12.708], [-6.622, 4.501, -11.103], [-3.969, 9.876, -10.636], [-3.856, 5.2, -10.476], [-3.846, 2.658, -10.421], [0.025, 5.181, -10.3], [-0.078, 2.642, -10.162], [-1.96, 9.852, -9.228], [1.997, 5.84, -9.087], [-1.96, 5.768, -9.037], [-5.795, 5.885, -8.988], [-2.028, 2.081, -8.915], [-1.931, 7.85, -7.785], [1.922, 7.833, -7.706], [-5.946, 3.88, -7.64], [-5.78, 7.871, -7.606], [-1.978, 3.954, -7.468], [-0.017, 7.843, -6.289], [-3.981, 3.922, -6.21], [-3.829, 7.843, -6.255], [-0.059, -0.004, -6.258], [0.054, 3.922, -6.224], [-3.921, 1.96, -4.852], [-3.921, 5.881, -4.852], [-3.921, 9.802, -4.852], [0.0, 1.96, -4.852], [0.0, 5.881, -4.852], [1.96, 5.881, -3.465], [-1.96, 1.96, -3.465], [-1.96, 5.881, -3.465], [-1.96, 9.802, -3.465], [-5.881, 5.881, -3.465], [1.96, 7.841, -2.079], [-1.96, 3.921, -2.079], [-1.96, 7.841, -2.079], [-5.881, 3.921, -2.079], [1.96, 3.921, -2.079], [-3.921, 7.841, -0.693], [0.0, 0.0, -0.693], [0.0, 3.921, -0.693], [0.0, 7.841, -0.693], [-3.921, 3.921, -0.693], [-3.921, 9.802, 0.693], [0.0, 1.96, 0.693], [0.0, 5.881, 0.693], [-3.921, 1.96, 0.693], [-3.921, 5.881, 0.693], [-1.96, 5.881, 2.079], [-1.96, 9.802, 2.079], [-5.881, 5.881, 2.079], [1.96, 5.881, 2.079], [-1.96, 1.96, 2.079], [-1.96, 7.841, 3.465], [-5.881, 3.921, 3.465], [1.96, 3.921, 3.465], [1.96, 7.841, 3.465], [-1.96, 3.921, 3.465], [0.0, 3.921, 4.852], [0.0, 7.841, 4.852], [-3.921, 3.921, 4.852], [-3.921, 7.841, 4.852], [0.0, 0.0, 4.852], [-0.007, 5.88, 6.236], [-3.94, 1.966, 6.25], [-3.923, 5.884, 6.247], [-3.903, 9.789, 6.254], [0.008, 1.96, 6.241], [-1.966, 2.014, 7.603], [1.96, 5.805, 7.607], [-1.964, 5.973, 7.638], [-5.877, 5.817, 7.652], [-1.961, 9.788, 7.7], [1.935, 7.822, 8.861], [-1.95, 4.024, 8.978], [-5.858, 7.752, 9.044], [-5.873, 3.888, 9.121], [-1.976, 7.865, 9.172], [3.797, 7.815, 10.343], [-0.006, 3.923, 10.399], [0.105, 7.828, 10.418], [-3.841, 3.965, 10.46], [-3.974, 7.803, 10.596], [-0.634, 1.939, 11.605], [-3.186, 1.974, 11.626], [-4.674, 9.841, 11.733], [0.65, 5.857, 11.76], [-3.911, 5.826, 12.042], [-5.459, 5.153, 13.936], [-0.231, 1.717, 14.009], [-2.546, 4.861, 14.015], [0.031, 4.49, 14.017], [0.362, 7.204, 14.047], [-3.125, 2.126, 14.064], [3.368, 6.796, 14.064], [-2.222, 7.656, 13.998], [-4.961, 7.978, 14.062], [-1.876, 10.312, 14.03], [2.052, 8.36, 15.955], [1.285, 2.888, 15.987], [-4.18, 3.686, 16.059], [-3.82, 6.382, 16.02], [1.639, 5.642, 16.054], [-1.106, 6.025, 16.114], [-3.455, 9.125, 16.123], [-1.457, 3.25, 16.166], [-0.712, 8.789, 16.166], [-6.934, 4.04, 16.189], [-5.015, 7.974, 18.167], [0.497, 7.19, 18.174], [-1.861, 10.32, 18.213], [-0.288, 1.705, 18.175], [-2.661, 4.86, 18.187], [3.205, 6.798, 18.175], [-3.039, 2.097, 18.182], [-5.366, 5.252, 18.174], [0.114, 4.47, 18.186], [-2.286, 7.575, 18.199], [-0.68, 8.773, 20.306], [-6.971, 4.071, 20.299], [-1.472, 3.271, 20.295], [-3.838, 6.413, 20.297], [1.663, 5.64, 20.305], [-3.436, 9.157, 20.302], [2.054, 8.379, 20.315], [-4.219, 3.672, 20.319], [1.274, 2.893, 20.297], [-1.087, 6.031, 20.313], [-2.261, 7.613, 22.417], [3.239, 6.798, 22.415], [-3.048, 2.108, 22.444], [-5.387, 5.246, 22.415], [0.084, 4.434, 22.396], [-1.854, 10.304, 22.423], [-0.309, 1.72, 22.432], [-2.663, 4.872, 22.41], [-4.976, 7.955, 22.421], [0.478, 7.245, 22.436]]}, "structure_relaxed_in_r2scan": {"lattice_angstrom": [[3.921, 7.841, 0.0], [-7.841, 3.921, 0.0], [-0.438, -3.328, 39.373]], "species": ["Ga", "Ga", "Ga", "Ti", "Ga", "Ga", "Ti", "Ti", "Ti", "Ti", "Ga", "Ga", "Ga", "Ga", "Ga", "Ga", "Ga", "Ga", "Ga", "Ga", "Ti", "Ge", "Ge", "Ge", "Ge", "Ge", "Si", "Si", "Si", "Si", "Si", "Ge", "Ge", "Ge", "Ge", "Ge", "Si", "Si", "Si", "Si", "Si", "Ge", "Ge", "Ge", "Ge", "Ge", "Si", "Si", "Si", "Si", "Si", "Ge", "Ge", "Ge", "Ge", "Ge", "Si", "Si", "Si", "Si", "Si", "Ge", "Ge", "Ge", "Ge", "Ge", "Si", "Si", "Si", "Si", "Si", "Ge", "Ge", "Ge", "Ge", "Ge", "Si", "Si", "Si", "Si", "Si", "Ge", "Ge", "Ge", "Ge", "Ge", "Si", "Si", "Si", "Si", "Si", "Ge", "Ge", "Ge", "Ge", "Ge", "Si", "Si", "Si", "Si", "Si", "Ge", "Ge", "Ge", "Ge", "Ge", "Ga", "Ga", "Ga", "Ga", "Ga", "Ga", "Ga", "Ga", "Ga", "Ga", "Ti", "Ti", "Ti", "Ga", "Ga", "Ti", "Ti", "Ga", "Ga", "Ga", "Ga", "Ga", "Ga", "Ga", "Ga", "Ga", "Ga", "Ga", "Ga", "Ga", "Ti", "Ti", "Ti", "Ti", "Ti", "Ga", "Ga", "Ga", "Ga", "Ga", "Ga", "Ga", "Ga", "Ga", "Ga", "Ga", "Ga", "Ga", "Ga", "Ga"], "cartesian_positions_angstrom": [[-1.838, 1.102, -14.929], [1.302, 3.465, -14.854], [-1.026, 6.609, -14.933], [-0.663, 9.374, -14.844], [-3.394, 9.734, -14.778], [-4.148, 4.271, -14.737], [-3.802, 7.008, -14.785], [1.735, 6.2, -14.737], [-6.919, 4.641, -14.757], [-1.42, 3.844, -14.605], [-5.676, 2.979, -12.877], [0.498, 7.789, -12.832], [-2.105, 8.079, -12.824], [0.162, 5.137, -12.704], [-5.325, 5.926, -12.781], [-2.996, 2.517, -12.729], [-2.604, 5.53, -12.706], [-4.895, 8.519, -12.704], [3.14, 7.447, -12.715], [-0.29, 2.277, -12.694], [-6.706, 4.477, -11.045], [-3.958, 9.84, -10.668], [-3.842, 5.182, -10.421], [-3.812, 2.658, -10.373], [0.034, 5.195, -10.259], [-0.016, 2.689, -10.128], [-1.939, 9.828, -9.217], [2.025, 5.856, -9.081], [-1.944, 5.765, -8.991], [-5.762, 5.885, -8.962], [-1.974, 2.056, -8.896], [-1.927, 7.846, -7.753], [1.942, 7.824, -7.679], [-5.93, 3.871, -7.647], [-5.774, 7.877, -7.603], [-1.954, 3.939, -7.458], [-0.005, 7.841, -6.276], [-3.965, 3.917, -6.208], [-3.835, 7.844, -6.243], [-0.035, -0.004, -6.25], [0.068, 3.922, -6.212], [-3.921, 1.96, -4.852], [-3.921, 5.881, -4.852], [-3.921, 9.802, -4.852], [0.0, 1.96, -4.852], [0.0, 5.881, -4.852], [1.96, 5.881, -3.465], [-1.96, 1.96, -3.465], [-1.96, 5.881, -3.465], [-1.96, 9.802, -3.465], [-5.881, 5.881, -3.465], [1.96, 7.841, -2.079], [-1.96, 3.921, -2.079], [-1.96, 7.841, -2.079], [-5.881, 3.921, -2.079], [1.96, 3.921, -2.079], [-3.921, 7.841, -0.693], [0.0, 0.0, -0.693], [0.0, 3.921, -0.693], [0.0, 7.841, -0.693], [-3.921, 3.921, -0.693], [-3.921, 9.802, 0.693], [0.0, 1.96, 0.693], [0.0, 5.881, 0.693], [-3.921, 1.96, 0.693], [-3.921, 5.881, 0.693], [-1.96, 5.881, 2.079], [-1.96, 9.802, 2.079], [-5.881, 5.881, 2.079], [1.96, 5.881, 2.079], [-1.96, 1.96, 2.079], [-1.96, 7.841, 3.465], [-5.881, 3.921, 3.465], [1.96, 3.921, 3.465], [1.96, 7.841, 3.465], [-1.96, 3.921, 3.465], [0.0, 3.921, 4.852], [0.0, 7.841, 4.852], [-3.921, 3.921, 4.852], [-3.921, 7.841, 4.852], [0.0, 0.0, 4.852], [-0.004, 5.881, 6.23], [-3.937, 1.963, 6.241], [-3.921, 5.884, 6.238], [-3.902, 9.79, 6.242], [0.012, 1.96, 6.235], [-1.961, 2.011, 7.59], [1.966, 5.809, 7.593], [-1.961, 5.961, 7.619], [-5.875, 5.821, 7.637], [-1.959, 9.783, 7.672], [1.941, 7.822, 8.853], [-1.947, 4.016, 8.959], [-5.849, 7.759, 9.023], [-5.866, 3.88, 9.078], [-1.976, 7.861, 9.138], [3.822, 7.809, 10.31], [0.005, 3.926, 10.364], [0.095, 7.836, 10.383], [-3.85, 3.936, 10.417], [-3.964, 7.798, 10.565], [-0.638, 1.936, 11.534], [-3.157, 1.967, 11.57], [-4.685, 9.836, 11.689], [0.65, 5.868, 11.706], [-3.91, 5.794, 11.974], [-5.473, 5.236, 13.87], [-0.259, 1.717, 13.952], [-2.54, 4.922, 13.968], [0.024, 4.501, 14.023], [0.366, 7.196, 14.025], [-3.172, 2.138, 13.999], [3.377, 6.812, 14.02], [-2.168, 7.708, 14.077], [-4.951, 8.023, 14.133], [-1.892, 10.365, 14.112], [2.054, 8.36, 15.934], [1.277, 2.888, 15.967], [-4.185, 3.701, 16.03], [-3.817, 6.399, 15.998], [1.629, 5.649, 16.007], [-1.118, 6.036, 16.147], [-3.438, 9.141, 16.159], [-1.466, 3.265, 16.062], [-0.697, 8.783, 16.176], [-6.941, 4.054, 16.18], [-5.0, 7.993, 18.208], [0.483, 7.204, 18.198], [-1.846, 10.327, 18.226], [-0.3, 1.722, 18.167], [-2.64, 4.854, 18.198], [3.199, 6.806, 18.176], [-3.029, 2.11, 18.179], [-5.357, 5.252, 18.176], [0.104, 4.475, 18.193], [-2.28, 7.579, 18.233], [-0.663, 8.784, 20.346], [-6.973, 4.079, 20.316], [-1.466, 3.262, 20.313], [-3.839, 6.422, 20.331], [1.669, 5.646, 20.338], [-3.421, 9.163, 20.319], [2.06, 8.376, 20.316], [-4.216, 3.682, 20.308], [1.273, 2.898, 20.289], [-1.085, 6.032, 20.327], [-2.266, 7.622, 22.447], [3.244, 6.797, 22.461], [-3.055, 2.117, 22.458], [-5.39, 5.232, 22.448], [0.093, 4.444, 22.427], [-1.855, 10.326, 22.45], [-0.294, 1.698, 22.455], [-2.657, 4.883, 22.422], [-4.989, 7.958, 22.455], [0.477, 7.238, 22.465]]}}, {"contact_face": "(101)", "contact_strains_percent": [6.6, -3.2], "area_angstrom2": 92.2, "formula": "Ga61Ge52Si48Ti27", "electron_barrier_eV": 0.54, "hole_barrier_eV": 0.49, "interface_energy_J_per_m2": 1.15, "depth_of_the_deepest_atom_whose_bonding_differs_from_the_bulks_angstrom": 4.1, "k_mesh": [4, 2, 1], "largest_force_eV_per_angstrom": 0.076, "relaxation_settled": true, "thickest_mixed_layer_angstrom": 1.5, "contact_atoms": 88, "contact_atoms_over_3.6_angstrom_from_the_semiconductors": 53, "structure_from_the_learned_potential": {"lattice_angstrom": [[7.841, 0.0, 0.0], [0.0, 11.762, 0.0], [-1.15, 4.5, 38.027]], "species": ["Ga", "Ga", "Ga", "Ga", "Ga", "Ga", "Ga", "Ga", "Ga", "Ga", "Ga", "Ga", "Ga", "Ga", "Ga", "Ti", "Ti", "Ti", "Ti", "Ti", "Ge", "Ge", "Ge", "Ga", "Ge", "Ge", "Si", "Ti", "Si", "Si", "Si", "Si", "Si", "Ge", "Ge", "Ge", "Ge", "Ge", "Ge", "Si", "Si", "Si", "Si", "Si", "Si", "Ge", "Ge", "Ge", "Ge", "Ge", "Ge", "Si", "Si", "Si", "Si", "Si", "Si", "Ge", "Ge", "Ge", "Ge", "Ge", "Ge", "Si", "Si", "Si", "Si", "Si", "Si", "Ge", "Ge", "Ge", "Ge", "Ge", "Ge", "Si", "Si", "Si", "Si", "Si", "Si", "Ge", "Ge", "Ge", "Ge", "Ge", "Ge", "Si", "Si", "Si", "Si", "Si", "Si", "Ge", "Ge", "Ge", "Ge", "Ge", "Ge", "Si", "Si", "Si", "Si", "Si", "Si", "Ge", "Ge", "Ge", "Ge", "Ge", "Ge", "Si", "Si", "Si", "Si", "Si", "Si", "Ti", "Ge", "Ge", "Ge", "Ge", "Ge", "Ti", "Ti", "Ti", "Ti", "Ti", "Ga", "Ga", "Ga", "Ga", "Ga", "Ga", "Ga", "Ga", "Ga", "Ga", "Ga", "Ga", "Ga", "Ga", "Ga", "Ti", "Ti", "Ti", "Ti", "Ti", "Ga", "Ga", "Ga", "Ga", "Ga", "Ga", "Ga", "Ga", "Ga", "Ga", "Ga", "Ga", "Ga", "Ga", "Ga", "Ti", "Ti", "Ti", "Ti", "Ti", "Ga", "Ga", "Ga", "Ga", "Ga", "Ga", "Ga", "Ga", "Ga", "Ga", "Ga", "Ga", "Ga", "Ga", "Ga", "Ti", "Ti", "Ti", "Ti", "Ti"], "cartesian_positions_angstrom": [[4.378, 9.401, -14.136], [5.944, 4.61, -14.158], [7.546, 11.677, -14.111], [2.796, 2.264, -14.098], [1.258, 7.036, -14.111], [4.027, 6.814, -13.439], [7.23, 9.066, -13.374], [0.954, 4.385, -13.356], [5.698, 2.006, -13.161], [2.496, 11.298, -13.04], [6.942, 6.337, -12.547], [5.504, 11.105, -12.405], [3.914, 3.963, -12.386], [0.757, 1.551, -12.346], [2.37, 8.676, -12.184], [5.298, 8.446, -11.699], [2.152, 6.008, -11.589], [6.92, 3.797, -11.53], [3.692, 1.334, -11.42], [0.236, 10.558, -11.319], [4.898, 5.887, -10.969], [1.828, 3.318, -10.893], [0.176, 8.06, -10.835], [6.658, 1.017, -10.723], [3.673, 10.468, -10.528], [0.094, 5.743, -9.88], [6.052, 9.759, -9.404], [3.882, 7.896, -9.499], [1.716, 9.886, -9.17], [5.179, 1.932, -9.024], [2.691, 1.895, -8.994], [2.295, 5.84, -8.961], [5.83, 5.874, -8.767], [5.782, 11.668, -7.768], [1.915, 7.894, -7.651], [2.139, 3.855, -7.617], [1.933, 11.752, -7.642], [5.894, 7.986, -7.609], [5.858, 3.809, -7.595], [3.897, -0.038, -6.253], [3.979, 3.918, -6.15], [3.895, 7.889, -6.247], [-0.075, 0.025, -6.316], [0.073, 3.877, -6.307], [-0.006, 7.854, -6.228], [3.921, 1.96, -4.852], [3.921, 5.881, -4.852], [3.921, 9.802, -4.852], [0.0, 1.96, -4.852], [0.0, 5.881, -4.852], [0.0, 9.802, -4.852], [5.881, 9.802, -3.465], [5.881, 1.96, -3.465], [5.881, 5.881, -3.465], [1.96, 9.802, -3.465], [1.96, 1.96, -3.465], [1.96, 5.881, -3.465], [5.881, 0.0, -2.079], [5.881, 3.921, -2.079], [5.881, 7.841, -2.079], [1.96, 0.0, -2.079], [1.96, 3.921, -2.079], [1.96, 7.841, -2.079], [0.0, 7.841, -0.693], [0.0, 0.0, -0.693], [0.0, 3.921, -0.693], [3.921, 7.841, -0.693], [3.921, 0.0, -0.693], [3.921, 3.921, -0.693], [0.0, 9.802, 0.693], [0.0, 1.96, 0.693], [0.0, 5.881, 0.693], [3.921, 9.802, 0.693], [3.921, 1.96, 0.693], [3.921, 5.881, 0.693], [1.96, 5.881, 2.079], [1.96, 9.802, 2.079], [1.96, 1.96, 2.079], [5.881, 5.881, 2.079], [5.881, 9.802, 2.079], [5.881, 1.96, 2.079], [1.96, 7.841, 3.465], [1.96, 0.0, 3.465], [1.96, 3.921, 3.465], [5.881, 7.841, 3.465], [5.881, 0.0, 3.465], [5.881, 3.921, 3.465], [3.921, 3.921, 4.852], [3.921, 7.841, 4.852], [3.921, 0.0, 4.852], [7.841, 3.921, 4.852], [7.841, 7.841, 4.852], [7.841, 0.0, 4.852], [3.894, 5.859, 6.281], [3.913, 9.807, 6.247], [3.897, 1.972, 6.2], [7.862, 5.865, 6.199], [7.862, 9.797, 6.265], [7.854, 1.98, 6.275], [5.935, 5.762, 7.575], [5.817, 1.99, 7.598], [5.877, 9.719, 7.635], [2.013, 2.07, 7.661], [1.982, 9.849, 7.685], [1.889, 5.906, 7.688], [5.791, 11.769, 8.925], [5.949, 7.688, 8.963], [1.983, 0.119, 9.016], [1.994, 7.876, 9.069], [5.813, 3.868, 9.088], [1.942, 3.987, 9.183], [4.005, 7.091, 10.258], [7.76, 0.646, 10.292], [-0.001, 8.07, 10.412], [7.772, 3.098, 10.423], [3.876, 11.71, 10.522], [3.91, 4.615, 10.546], [6.284, 10.325, 11.09], [0.844, 10.811, 11.962], [3.51, 1.839, 11.94], [1.369, 6.485, 11.954], [4.804, 8.517, 12.101], [6.373, 4.074, 12.155], [1.743, 3.851, 12.463], [6.406, 1.398, 12.718], [4.504, 5.98, 12.736], [3.304, 10.78, 12.852], [7.71, 8.487, 12.933], [1.441, 1.114, 13.52], [2.772, 8.108, 13.611], [7.552, 5.774, 13.715], [6.086, 10.567, 13.716], [4.434, 3.424, 13.753], [7.478, 3.094, 14.456], [4.299, 0.812, 14.486], [2.564, 5.452, 14.478], [5.741, 7.691, 14.548], [1.207, 10.13, 14.593], [7.178, 0.468, 15.332], [4.021, 9.817, 15.36], [2.355, 2.786, 15.358], [5.523, 5.128, 15.416], [0.83, 7.482, 15.44], [2.239, 0.157, 16.203], [5.35, 2.503, 16.229], [3.712, 7.157, 16.214], [0.603, 4.832, 16.224], [6.899, 9.527, 16.178], [2.012, 9.239, 17.097], [5.141, 11.594, 17.043], [3.523, 4.527, 17.062], [0.41, 2.171, 17.064], [6.687, 6.886, 17.12], [4.86, 8.914, 17.915], [0.169, 11.266, 17.908], [6.452, 4.196, 17.959], [3.315, 1.859, 17.935], [1.726, 6.539, 17.966], [3.045, 10.961, 18.769], [6.171, 1.543, 18.776], [4.598, 6.251, 18.784], [1.46, 3.897, 18.782], [7.743, 8.609, 18.788], [1.259, 1.256, 19.626], [4.383, 3.61, 19.636], [2.814, 8.306, 19.646], [7.512, 5.951, 19.668], [5.964, 10.663, 19.635], [1.037, 10.36, 20.491], [4.164, 0.958, 20.474], [2.613, 5.661, 20.509], [7.316, 3.316, 20.515], [5.744, 8.01, 20.502], [3.918, 10.033, 21.329], [7.056, 0.674, 21.328], [5.448, 5.356, 21.371], [2.324, 3.03, 21.356], [0.765, 7.691, 21.359], [2.08, 0.341, 22.136], [5.19, 2.694, 22.164], [3.647, 7.367, 22.227], [0.528, 5.022, 22.254], [6.801, 9.747, 22.188], [0.339, 2.384, 23.104], [3.405, 4.746, 23.136], [1.894, 9.419, 23.063], [6.569, 7.06, 23.086], [5.01, 11.791, 22.992]]}, "structure_relaxed_in_r2scan": {"lattice_angstrom": [[7.841, 0.0, 0.0], [0.0, 11.762, 0.0], [-1.132, 4.47, 38.048]], "species": ["Ga", "Ga", "Ga", "Ga", "Ga", "Ga", "Ga", "Ga", "Ga", "Ga", "Ga", "Ga", "Ga", "Ga", "Ga", "Ti", "Ti", "Ti", "Ti", "Ti", "Ge", "Ge", "Ge", "Ga", "Ge", "Ge", "Si", "Ti", "Si", "Si", "Si", "Si", "Si", "Ge", "Ge", "Ge", "Ge", "Ge", "Ge", "Si", "Si", "Si", "Si", "Si", "Si", "Ge", "Ge", "Ge", "Ge", "Ge", "Ge", "Si", "Si", "Si", "Si", "Si", "Si", "Ge", "Ge", "Ge", "Ge", "Ge", "Ge", "Si", "Si", "Si", "Si", "Si", "Si", "Ge", "Ge", "Ge", "Ge", "Ge", "Ge", "Si", "Si", "Si", "Si", "Si", "Si", "Ge", "Ge", "Ge", "Ge", "Ge", "Ge", "Si", "Si", "Si", "Si", "Si", "Si", "Ge", "Ge", "Ge", "Ge", "Ge", "Ge", "Si", "Si", "Si", "Si", "Si", "Si", "Ge", "Ge", "Ge", "Ge", "Ge", "Ge", "Si", "Si", "Si", "Si", "Si", "Si", "Ti", "Ge", "Ge", "Ge", "Ge", "Ge", "Ti", "Ti", "Ti", "Ti", "Ti", "Ga", "Ga", "Ga", "Ga", "Ga", "Ga", "Ga", "Ga", "Ga", "Ga", "Ga", "Ga", "Ga", "Ga", "Ga", "Ti", "Ti", "Ti", "Ti", "Ti", "Ga", "Ga", "Ga", "Ga", "Ga", "Ga", "Ga", "Ga", "Ga", "Ga", "Ga", "Ga", "Ga", "Ga", "Ga", "Ti", "Ti", "Ti", "Ti", "Ti", "Ga", "Ga", "Ga", "Ga", "Ga", "Ga", "Ga", "Ga", "Ga", "Ga", "Ga", "Ga", "Ga", "Ga", "Ga", "Ti", "Ti", "Ti", "Ti", "Ti"], "cartesian_positions_angstrom": [[4.35, 9.389, -14.169], [5.922, 4.602, -14.178], [7.509, 11.703, -14.145], [2.792, 2.269, -14.119], [1.251, 7.041, -14.122], [4.041, 6.782, -13.443], [7.234, 9.054, -13.385], [0.968, 4.378, -13.35], [5.684, 1.994, -13.162], [2.476, 11.294, -13.055], [6.9, 6.331, -12.572], [5.454, 11.063, -12.419], [3.898, 3.951, -12.331], [0.744, 1.546, -12.361], [2.428, 8.662, -12.204], [5.292, 8.444, -11.695], [2.167, 6.016, -11.564], [6.934, 3.784, -11.539], [3.67, 1.324, -11.439], [0.227, 10.539, -11.324], [4.875, 5.894, -10.956], [1.788, 3.294, -10.852], [0.207, 8.025, -10.911], [6.638, 0.999, -10.765], [3.665, 10.476, -10.504], [0.119, 5.74, -9.885], [6.102, 9.842, -9.407], [3.882, 7.923, -9.437], [1.682, 9.92, -9.162], [5.186, 1.94, -9.013], [2.726, 1.889, -8.964], [2.316, 5.838, -8.941], [5.848, 5.896, -8.778], [5.779, 11.692, -7.732], [1.907, 7.908, -7.652], [2.138, 3.859, -7.606], [1.932, 11.764, -7.622], [5.912, 8.052, -7.634], [5.863, 3.832, -7.599], [3.892, -0.035, -6.232], [3.985, 3.914, -6.146], [3.905, 7.89, -6.251], [-0.07, 0.025, -6.297], [0.068, 3.876, -6.294], [-0.012, 7.85, -6.224], [3.921, 1.96, -4.852], [3.921, 5.881, -4.852], [3.921, 9.802, -4.852], [0.0, 1.96, -4.852], [0.0, 5.881, -4.852], [0.0, 9.802, -4.852], [5.881, 9.802, -3.465], [5.881, 1.96, -3.465], [5.881, 5.881, -3.465], [1.96, 9.802, -3.465], [1.96, 1.96, -3.465], [1.96, 5.881, -3.465], [5.881, 0.0, -2.079], [5.881, 3.921, -2.079], [5.881, 7.841, -2.079], [1.96, 0.0, -2.079], [1.96, 3.921, -2.079], [1.96, 7.841, -2.079], [0.0, 7.841, -0.693], [0.0, 0.0, -0.693], [0.0, 3.921, -0.693], [3.921, 7.841, -0.693], [3.921, 0.0, -0.693], [3.921, 3.921, -0.693], [0.0, 9.802, 0.693], [0.0, 1.96, 0.693], [0.0, 5.881, 0.693], [3.921, 9.802, 0.693], [3.921, 1.96, 0.693], [3.921, 5.881, 0.693], [1.96, 5.881, 2.079], [1.96, 9.802, 2.079], [1.96, 1.96, 2.079], [5.881, 5.881, 2.079], [5.881, 9.802, 2.079], [5.881, 1.96, 2.079], [1.96, 7.841, 3.465], [1.96, 0.0, 3.465], [1.96, 3.921, 3.465], [5.881, 7.841, 3.465], [5.881, 0.0, 3.465], [5.881, 3.921, 3.465], [3.921, 3.921, 4.852], [3.921, 7.841, 4.852], [3.921, 0.0, 4.852], [7.841, 3.921, 4.852], [7.841, 7.841, 4.852], [7.841, 0.0, 4.852], [3.89, 5.856, 6.287], [3.922, 9.81, 6.244], [3.9, 1.971, 6.189], [7.87, 5.867, 6.187], [7.867, 9.798, 6.267], [7.861, 1.984, 6.271], [5.946, 5.764, 7.556], [5.824, 2.004, 7.574], [5.885, 9.712, 7.64], [2.02, 2.084, 7.646], [1.993, 9.859, 7.672], [1.882, 5.923, 7.687], [5.796, 11.79, 8.903], [5.968, 7.666, 8.962], [1.996, 0.14, 8.996], [2.0, 7.899, 9.072], [5.815, 3.874, 9.084], [1.949, 3.995, 9.176], [4.02, 7.103, 10.246], [7.762, 0.639, 10.284], [0.016, 8.001, 10.434], [7.764, 3.1, 10.422], [3.88, 11.747, 10.523], [3.933, 4.634, 10.535], [6.246, 10.357, 11.041], [0.84, 10.747, 11.901], [3.476, 1.853, 11.963], [1.389, 6.452, 11.996], [4.806, 8.532, 12.106], [6.393, 4.102, 12.178], [1.723, 3.862, 12.498], [6.366, 1.415, 12.702], [4.502, 5.962, 12.739], [3.275, 10.769, 12.808], [7.685, 8.493, 12.938], [1.392, 1.095, 13.528], [2.778, 8.126, 13.644], [7.563, 5.794, 13.754], [6.076, 10.589, 13.702], [4.44, 3.423, 13.788], [7.49, 3.104, 14.451], [4.27, 0.809, 14.48], [2.582, 5.426, 14.508], [5.716, 7.695, 14.531], [1.165, 10.159, 14.572], [7.171, 0.47, 15.354], [3.99, 9.847, 15.37], [2.369, 2.777, 15.406], [5.533, 5.135, 15.452], [0.837, 7.492, 15.484], [2.218, 0.157, 16.215], [5.391, 2.496, 16.22], [3.706, 7.166, 16.223], [0.604, 4.838, 16.256], [6.886, 9.523, 16.142], [2.002, 9.257, 17.099], [5.131, 11.595, 17.056], [3.52, 4.532, 17.083], [0.41, 2.169, 17.098], [6.662, 6.889, 17.13], [4.862, 8.914, 17.923], [0.172, 11.248, 17.922], [6.451, 4.191, 17.98], [3.316, 1.857, 17.936], [1.717, 6.549, 17.974], [3.047, 10.958, 18.784], [6.174, 1.534, 18.788], [4.596, 6.24, 18.806], [1.467, 3.89, 18.8], [7.74, 8.605, 18.791], [1.26, 1.248, 19.637], [4.38, 3.6, 19.644], [2.81, 8.298, 19.637], [7.509, 5.952, 19.677], [5.967, 10.657, 19.635], [1.028, 10.365, 20.5], [4.157, 0.957, 20.486], [2.598, 5.654, 20.508], [7.313, 3.318, 20.515], [5.722, 8.006, 20.492], [3.908, 10.032, 21.318], [7.046, 0.664, 21.327], [5.453, 5.338, 21.372], [2.325, 3.017, 21.357], [0.761, 7.696, 21.352], [2.084, 0.33, 22.161], [5.202, 2.672, 22.182], [3.66, 7.343, 22.224], [0.53, 4.996, 22.257], [6.806, 9.723, 22.193], [0.332, 2.359, 23.099], [3.4, 4.72, 23.144], [1.892, 9.395, 23.065], [6.576, 7.042, 23.09], [5.008, 11.771, 22.988]]}}], "notes_on_the_results": {"notes": ["in 1 of its 3 cells the two crystals have mixed, so the interface isn't abrupt: the barrier there is that of the mixed layer found, and not of the contact's own crystal and face, and the interface energy includes the heat of that reaction, as far as this thin cell and short search let it go", "the search could add or remove atoms at the chemical potentials given, as if from a reservoir, and the interface energy includes what that gained; had the two crystals been their only source, with pure elements left over, the same cells would give 1.33 J/m², or less if those elements reacted in turn"]}, "run_times": ["structure search with the learned potential PET-MAD, 4 runs (131 to 188 atoms): 664 to 1,151 s each on 16 vCPUs (AMD EPYC, Intel Xeon).", "r²SCAN relaxation in our DFT code, 3 runs (131 to 188 atoms): 216 to 410 s each on 16 vCPUs (AMD EPYC, Intel Xeon).", "r²SCAN single point in our DFT code (131 atoms): 770 s on 16 vCPUs (AMD EPYC).", "r²SCAN single point in our DFT code, 2 runs (156 to 188 atoms): 138 to 151 s each on 60 vCPUs (Intel Xeon)."]}